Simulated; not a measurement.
{"formula": "HfPd8Sb2", "space_group": "Immm", "property": "orbital make-up of the electronic states", "method": {"name": "r²SCAN, with Löwdin's projections of the states", "program": "our DFT code", "known_error": "In our tests on 61 crystals, our DFT code and VASP agreed within 0.05 eV on a centre and 1 point on a share nine times in ten, but another choice of orbitals often changes a share by 10 to 60% of itself, and typically moves a centre by 0.1 eV, or by 0.3 for an early metal's d and 0.7 for a metal's p."}, "notes": ["Our DFT code projects the states on free atoms' orbitals, made orthogonal by Löwdin's method, and our own script averages over energy, so counts and shares are approximate.", "A shell's centre is the mean energy of the middle 80% of its filled states, over all its element's atoms, and its marks are the means around their 10% and 90% points. Its count includes its share of the bonds, so a formally empty shell has one too.", "Energies are from the Fermi level, and states are counted down to −12 eV, or −17 for Hf 5d, Sb 5s and Sb 5p. A shell may have gaps between its marks, so its centre is a mean and needn't be a level. Weight in a distant band can pull a mark far out, and the centre too.", "Densities of states are of both spins, and are converged to about 5%, except beside narrow peaks and in dips. Those at the Fermi level are averaged over about 0.1 eV, so beside a steep edge they take in its tail.", "The rest of the states lies in shells that aren't named, such as most elements' outer s, or in no orbital, as between the atoms. Most metals' empty p shells aren't projected on, so their neighbours' counts and shares take in part of that weight.", "These states are calculated without spin–orbit coupling, which would split Hf 5d and Sb 5p."], "values": {"filled_shells": {"Hf 5d": {"electrons_per_atom": 2.7, "centre_eV": -3.36, "lower_mark_eV": -5.4, "upper_mark_eV": -0.7}, "Pd 4d": {"electrons_per_atom": 9.3, "centre_eV": -3.34, "lower_mark_eV": -5.2, "upper_mark_eV": -1.7}, "Sb 5s": {"electrons_per_atom": 1.6, "centre_eV": -10.39, "lower_mark_eV": -11.5, "upper_mark_eV": -3.2}, "Sb 5p": {"electrons_per_atom": 3.3, "centre_eV": -4.46, "lower_mark_eV": -6.4, "upper_mark_eV": -0.9}}, "states_at_the_fermi_level_per_eV_per_atom": 0.34, "mean_states_per_eV_per_atom_in_ranges_from_the_fermi_level": {"−1.5 to 0 eV": 0.51, "−0.3 to 0 eV": 0.31, "0 to 0.3 eV": 0.4, "0 to 1.5 eV": 0.39}, "shares_at_the_fermi_level_percent": {"Pd 4d": 46, "Sb 5p": 26, "Hf 5d": 9, "Sb 5s": 3, "the rest": 17}, "states_at_the_fermi_level_per_eV_per_atom_of_its_element": {"Hf 5d": 0.33, "Pd 4d": 0.21, "Sb 5s": 0.049, "Sb 5p": 0.48}}, "structure": {"cell": {"a": 3.998, "b": 7.509, "c": 12.406}, "sites": [["Hf", "2a", 0, 0, 0], ["Pd", "4h", 0, 0.2232, 0.5], ["Pd", "4j", 0.5, 0, 0.1497], ["Pd", "8l", 0, 0.2618, 0.1655], ["Sb", "4i", 0, 0, 0.3298]], "relaxed_in": "r²SCAN", "starting_structure": "a calculated one from the Alexandria database"}, "ground_state": {"method": "r²SCAN", "program": "our DFT code", "energy_above_hull_meV_per_atom": 33, "magnetic_order": "none"}, "notes_on_the_results": {"notes": ["Within 1.5 eV of the Fermi level the density of states, per eV and atom and averaged over about 0.1 eV, is highest (0.96) at −1.45 eV. Within 1.5 eV of the Fermi level it is lowest (0.29) at −0.30 eV."]}, "run_times": {"this_property": ["Our DFT code, r²SCAN single point with density of states (11 atoms, 9×9×9 k-mesh, 17×17×17 k-mesh for the density of states): 80 s on 16 vCPUs (AMD EPYC)."]}}